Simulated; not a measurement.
{"formula": "Cs3(BH4)(B12H12)", "space_group": "P23", "property": "electric field gradients and quadrupole couplings", "method": {"name": "r²SCAN", "program": "dft", "known_error": "In our tests on 74 crystals, 83 quadrupole couplings of various elements lay typically 10% from the measured ones, and within 25% four times in five, though small ones can be far off."}, "notes": ["The gradients are for atoms at rest. Vzz is the tensor's principal value of largest size. A coupling is the size of eQVzz/h, for the isotope's tabulated quadrupole moment Q (Stone, IAEA, INDC(NDS)-0833, 2021). A site's number counts its element's sites in the structure's order.", "Our tests had no ²H.", "The remaining notes are on the crystal's structure and ground state.", "The gap in r²SCAN is typically 20 to 30% too narrow, by our tests."], "structure": {"cell": {"a": 7.804}, "sites": [["Cs", "3c", 0, 0.5, 0.5], ["B", "1b", 0.5, 0.5, 0.5], ["B", "12j", 0, 0.1132, 0.184], ["H", "4e", 0.4089, 0.4089, 0.4089], ["H", "12j", 0, 0.1893, 0.3166]], "relaxed_in": "r²SCAN", "starting_structure": "a calculated one from the Materials Cloud three-dimensional crystals database, as copied in the data set Massive Atomic Diversity"}, "values": {"sites": {"Cs": {"Vzz_1e21_V_per_m2": -4.57, "asymmetry": 0.37, "isotope": "133Cs", "quadrupole_coupling_size_MHz": 0.379, "highest_NQR_line_MHz": 0.08}, "B1": {"Vzz_1e21_V_per_m2": 0.0}, "B2": {"Vzz_1e21_V_per_m2": -0.64, "asymmetry": 0.07, "Vzz_axis": "towards a neighbouring H", "isotope": "11B", "quadrupole_coupling_size_MHz": 0.627, "highest_NQR_line_MHz": 0.314}, "H1": {"Vzz_1e21_V_per_m2": 1.78, "asymmetry": 0.0, "isotope": "2H", "quadrupole_coupling_size_MHz": 0.123, "highest_NQR_line_MHz": 0.092}, "H2": {"Vzz_1e21_V_per_m2": 2.13, "asymmetry": 0.01, "isotope": "2H", "quadrupole_coupling_size_MHz": 0.147, "highest_NQR_line_MHz": 0.111}}}, "ground_state": {"method": "r²SCAN", "program": "dft", "energy_above_hull_meV_per_atom": 33, "magnetic_order": "none"}, "notes_on_the_results": {"notes": ["By Löwdin's projections, B2's p orbital along the axis of Vzz holds 0.93 electrons, and the two across it 0.74 each on average. These counts move charge from anions to cations, so they compare only between sites with like neighbours, and to about 0.03 electron. In our tests an imbalance of under 0.2 electron followed the gradient poorly."]}, "run_times": {"this_property": ["r²SCAN single point with electric field gradients (32 atoms, 5×5×5 k-mesh): 5 s on 16 vCPUs (AMD EPYC).", "r²SCAN single point (32 atoms, 5×5×5 k-mesh): 7 s on 16 vCPUs (AMD EPYC).", "Together these used 3.2 vCPU-minutes."]}}